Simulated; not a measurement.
{"formula": "Cu2Mn3O8", "space_group": "C2", "property": "magnetic ground state among collinear orders", "method": {"name": "r²SCAN+U (U = 3 eV on Cu and 1.7 eV on Mn)", "program": "dft", "known_error": "On oxides and halides with a U in our tests, it told rightly whether a magnet has a net moment or is an antiferromagnet in 158 of 184, missed measured ordered moments by 0.3 μB on average, and gave an order to 10 of 11 that really have none. Its competing phases and elements may have used any of our builds. Put on one zero, their energies agreed within 0.13 meV per atom in nine of ten, but about one magnetic run in fifty ended in another state."}, "notes": ["The moments are spins alone, and a site's is that within a sphere whose radius is about 0.4 of its atom's shortest bond.", "A label such as Mn3 counts that element's sites, in the structure's order.", "In our tests on ten oxides and oxychlorides of divalent Cu, the gap in r²SCAN with a U missed measured ones by 0.4 eV on average, and was from 1.0 too narrow to 0.4 too wide.", "Where Cu is beyond divalent, the gap and the moments can be false: r²SCAN with a U gave both to LaCuO₃, whose films are paramagnetic metals (Wang et al., arXiv:2504.07369, 2025).", "With a U, an order of the d orbitals can distort a crystal far more than it really does."], "caution": "Some of these results are doubtful; see the notes after them.", "structure": {"cell": {"a": 10.034, "b": 5.726, "c": 4.808, "beta": 107.53}, "sites": [["Cu", "4c", 0.2254, 0, 0.6786], ["Mn", "2a", 0, 0.1744, 0], ["Mn", "2a", 0, 0.694, 0], ["Mn", "2b", 0, 0.4382, 0.5], ["O", "4c", 0.1038, 0.4362, 0.9017], ["O", "4c", 0.1062, 0.9362, 0.9193], ["O", "4c", 0.1109, 0.2122, 0.3897], ["O", "4c", 0.1145, 0.6625, 0.391]], "relaxed_in": "r²SCAN+U (U = 3 eV on Cu and 1.7 eV on Mn)", "starting_structure": "a calculated one from the Alexandria database"}, "values": {"magnetic_order": "ferrimagnetic", "kind_of_order_is_decided_in_this_method": true, "net_moment_μB_per_formula_unit": 7.0, "magnetisation_T": 0.62, "site_moments_μB": {"Cu": -0.69, "Mn3": 2.62, "Mn1": 2.55, "Mn2": 2.58, "O1": -0.06, "O3": -0.1, "O4": -0.1}, "list_of_orders": [{"order": "the ground state's order (spins opposed in none of the Mn1–Mn2 pairs at 2.75 Å, none of the Mn2–Mn3 pairs at 2.82 Å, all of the Cu–Mn2 pairs at 2.90 Å, all of the Cu–Mn1 pairs at 3.27 Å, all at 3.52 Å, all of the Cu–Mn2 pairs at 3.58 Å and all of the Cu–Mn3 pairs at 4.00 Å)", "energy_meV_per_magnetic_atom": -40}, {"order": "spins opposed in none of the Mn1–Mn2 pairs at 2.75 Å, none of the Mn2–Mn3 pairs at 2.82 Å, none of the Cu–Mn2 pairs at 2.90 Å, half of the Cu–Mn1 pairs at 3.27 Å, all at 3.52 Å, all of the Cu–Mn2 pairs at 3.58 Å and none of the Cu–Mn3 pairs at 4.00 Å", "energy_meV_per_magnetic_atom": -32}, {"order": "spins opposed in none of the Mn1–Mn2 pairs at 2.75 Å, all of the Mn2–Mn3 pairs at 2.82 Å, half of the Cu–Mn2 pairs at 2.90 Å, 3/4 of the Cu–Mn1 pairs at 3.27 Å, all at 3.52 Å, all of the Cu–Mn2 pairs at 3.58 Å and half of the Cu–Mn3 pairs at 4.00 Å", "energy_meV_per_magnetic_atom": -30}, {"order": "parallel spins", "energy_meV_per_magnetic_atom": 0}]}, "ground_state": {"method": "r²SCAN+U", "program": "dft", "energy_above_hull_meV_per_atom": 32}, "notes_on_the_results": {"notes": ["By their coarse meshes of k-points, the list's energies can be several meV off.", "The crystal's relaxation moved far from the starting structure.", "The crystal's relaxation began in space group C2/m with 13 atoms in the primitive cell, and didn't keep that symmetry.", "Another structure of this formula, a measured one (COD 2106773) in space group C2/m, lies 27 meV per atom below the crystal.", "Spins are parallel out to 2.84 Å, and opposed in all of the Cu–Mn2 pairs at 2.94 Å and in none of the Mn1–Mn2 pairs at 2.98 Å. The pairs that O bridges at over 140° are Cu–O–Mn at 4.09 Å (161°), all opposed.", "This is the lowest state found from 46 collinear starts. The list's distances and energies, per Cu or Mn atom, are from rougher runs with fewer k-points, on the structure relaxed from parallel spins. With the two compared states relaxed and with the full k-points, this state lies 43 meV per Cu or Mn atom below parallel spins. The list leaves out further states, from −26 up.", "The electrons with a U may settle in several states, and this is the lowest that a search found in this cell. The orbitals with a U have less symmetry than the starting structure, and the atoms were free to follow."]}}